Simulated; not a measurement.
{"formula": "AgCu3O2", "space_group": "R-3m", "property": "effective masses", "method": {"name": "r²SCAN without spin–orbit coupling or phonons, as the bare bands' conductivity masses, averaged over each edge's carriers at 300 K", "program": "The DFT code and BoltzTraP2 26.3.1"}, "notes": ["A carrier's mass is the harmonic mean over directions.", "The distance to the next band is the least at one k-point, among the states within 0.1 eV of the edge.", "Coordinates of k are in the reciprocal axes of the conventional cell.", "The remaining notes are on the crystal's structure and ground state.", "r²SCAN binds monovalent Cu in oxides too weakly against divalent Cu and the metal, by about 0.1 eV for each Cu atom in our test against measurement. So it makes Cu₂O unstable against CuO and Cu, though the real one is stable.", "r²SCAN puts Cu's and Ag's filled d levels too high, so such a compound's gap is typically 0.8 to 1.5 eV too narrow, and can close."], "caution": "Some of these results are doubtful; see the notes after them.", "values": {"electron_mass_mₑ": 1.3, "electron_masses_by_direction_mₑ": {"in the ab plane": 1.5, "along c": 1.0}, "electron_density_of_states_mass_mₑ": 3.2, "effective_density_of_conduction_states_at_300_K_per_cm3": 1.4e+20, "conduction_bottom_at": "near k = (0.02, 0.12, 0.03)", "distance_to_the_next_conduction_band_eV": 1.03, "hole_mass_mₑ": 1.0, "hole_masses_by_direction_mₑ": {"in the ab plane": 0.9, "along c": 1.4}, "hole_density_of_states_mass_mₑ": 2.2, "effective_density_of_valence_states_at_300_K_per_cm3": 8.1e+19, "valence_top_at": "Γ", "distance_to_the_next_valence_band_eV": 0.0}, "structure": {"cell": {"a": 5.671, "c": 9.123}, "sites": [["Ag", "3a", 0, 0, 0], ["Cu", "9e", 0.5, 0, 0], ["O", "6c", 0, 0, 0.2457]], "relaxed_in": "r²SCAN", "starting_structure": "a calculated one from the Open Quantum Materials Database"}, "ground_state": {"method": "r²SCAN", "program": "dft", "energy_above_hull_meV_per_atom": 77, "magnetic_order": "none"}, "notes_on_the_results": {"notes": ["Two bands meet at the valence top.", "The gap of these bands, 0.92 eV, is well under HSE06's with spin–orbit coupling, 1.89, so their edges may be other states than the real ones, or have other shapes.", "The remaining notes are on the crystal's structure and ground state.", "The crystal's relaxation moved far from the starting structure."], "on_the_method": {"known_error": "These bands' gap is far from HSE06's, which our tests don't cover, and a light band's mass can then be off by a factor of two or more."}}, "run_times": {"this_property": ["r²SCAN single point with band energies, 7 runs (6 atoms, 7×7×7 k-mesh): from 5 s (bands at 6 k-points) to 13 s (bands at 320 k-points) on 4 vCPUs (AMD EPYC), summing to 67 s.", "BoltzTraP2, band interpolation and Boltzmann transport (6 atoms, 4 bands, 499 irreducible k-points): 44 s on 4 vCPUs (AMD EPYC).", "Together these used 7.4 vCPU-minutes."]}}